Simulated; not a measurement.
{"formula": "PdPt9In2", "space_group": "P4/mmm", "property": "Bader charges", "method": {"name": "r²SCAN, with Bader's analysis of the density", "program": "our DFT code", "known_error": "In our tests on over 100 crystals, our DFT code's and VASP's mean charges of an element differed by 0.01 e in the median, and by about 0.3 e at most, in perchlorates, where our DFT code's match a calculation with all the electrons."}, "notes": ["Sites are numbered by element in the order of the structure's list, and are given only where an element's atoms differ by 0.05 e or more.", "A Bader charge is not an oxidation state: in a salt it's usually smaller, and in an alloy it also counts how the atoms share the space.", "Our own script averages the atoms' charges, and gives any maximum of the density on a bond between two like atoms of a non-metal or metalloid to those atoms.", "Electrons between the atoms, as in an electride, count as an atom's unless the density has a maximum there.", "The values leave out spin–orbit coupling."], "values": {"mean_charges_e": {"Pd": 0.18, "Pt": -0.28, "In": 1.16}, "charges_of_unlike_sites_e": {"Pt1": -0.1, "Pt2": -0.38, "Pt3": -0.37, "Pt4": -0.23}, "mean_basin_volumes_Å3": {"Pd": 13.7, "Pt": 16.8, "In": 12.6}}, "structure": {"cell": {"a": 4.003, "c": 11.865}, "sites": [["Pd", "1a", 0, 0, 0], ["Pt", "1c", 0.5, 0.5, 0], ["Pt", "2e", 0, 0.5, 0.5], ["Pt", "2h", 0.5, 0.5, 0.3311], ["Pt", "4i", 0, 0.5, 0.1629], ["In", "2g", 0, 0, 0.3302]], "relaxed_in": "r²SCAN", "starting_structure": "a calculated one from the Alexandria database"}, "ground_state": {"method": "r²SCAN", "program": "our DFT code", "energy_above_hull_meV_per_atom": 11, "magnetic_order": "none"}, "run_times": {"this_property": ["Our DFT code, r²SCAN single point with Bader charges (12 atoms, 486 k-points): 38 s on 4 vCPUs (AMD EPYC)."]}}